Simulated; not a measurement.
{"what": "the Ge 2p XPS line, atom by atom", "series": ["the Ge 2p line in this stack, by the atom's bonds and depth, with typical atoms of the commonest and the most unlike bondings", "the core lines of Si₀.₇₅Ge₀.₂₅ on Si(001) and of stacks of the same bonding, by the alloy's share of Ge", "the Ge 2p line of Ge in each bonding at an interface, from that of the Ge there, by the stack"], "stack": "Ge on Si(001)", "model": "The clean cell has 240 atoms and is 12.2 × 12.2 Å in the plane. It repeats 17 Å of Ge and 16 Å of Si, with no vacuum. The cell is a coherent (001) superlattice of 17 Å of Ge and 16 Å of Si, with Si's r²SCAN lattice constant in the plane (a = 5.444 Å). The Ge is compressed by 4.1%. It was built from the ideal lattices, and r²SCAN relaxed its atoms and its period.", "method": "XPS binding energies by ΔSCF in VASP 6.6.1, with plane waves to 420 eV and PAW potentials, in the screened hybrid HSE06, the meta-GGA r²SCAN and the GGA PBEsol, each self-consistent. A binding energy is the total energy with one core electron taken from one atom, less the ground state's, with the atoms held. The valence electrons relax about the hole. The hole is spherical and has no spin, and the other core electrons are frozen, so there are no multiplets, spin–orbit splittings, satellites or widths. The structures were relaxed beforehand in our DFT code's HSE06. The runs have the one k-point (¼, ¼, ¼). The electron leaves the cell, and the hole's periodic images are removed by this study's own solution of Komsa and Pasquarello's model, with the layers' calculated optical permittivities. That leaves a lone hole at its nearest interface, with the thick layer on each side going on for ever, and with any layer of under 8.5 Å between them as it is. No layer has free carriers. The PAW files are Ge_d_GW and Si_GW. VASP's warning from BRMIX comes once, as a charged cell's run starts from neutral atoms' densities, and is harmless there. Where mixing didn't settle, a run went on by direct minimisation, and any error from FEXCP is that first try's.", "known_errors": "Against measurements, this study's HSE06 values (r²SCAN's at metals) were off on average by 0.32 eV (28.4%) in 55 shifts of atoms at interfaces or defects (with the right sign in 50 of the 51 of 0.3 eV or more), 0.33 eV (12.1%) in 16 shifts between layers (with the right sign in 16 of the 16 of 0.3 eV or more) and 0.42 eV (42% of a typical shift of 1 eV) in 38 lines counted from another element's or from a metal's Fermi level. Our marks are 25% with nine right signs in ten for each of the first two groups, and 0.5 eV for the third. By those, the first misses. Without GeO₂'s values, whose miss led us to change Ge's PAW file, the first group was 0.29 eV (26.6%) off, and the first misses. 49 more measured values have no calculated one. A measured peak's assignment to a bonding is itself often inferred, and some were measured on another shell, as Ga's and Ge's 3d. Of the shifts in the first two groups, Ge's 5 were 0.70 eV (39%) off, too small. As a test of the frozen core, HSE06's shifts between gas molecules were set against all-electron ΔSCF in PySCF: Ge 2p was, on average over 4 shifts, 0.04 eV (1%) too large. In r²SCAN, a cell of twice the area moved six shifts in three clean stacks by up to 0.04 eV (4% of a shift of 1 eV), and a 4 × 4 mesh of k-points by up to 0.01. A shift between two layers includes this model's interface dipole. Its error can only be judged from the band offsets, which have the functional's own error too. In our DFT code's HSE06 its barrier for holes from Ge into Si, as a mean over its interfaces, is 0.19 eV (24%) over the median of 2 laboratories' measurements.", "conventions": "A shift is positive where the binding energy is higher, and counts from a layer's mean line in the clean stack: Ge 2p from that of the Ge. A mean line is that of the layer's regular inner atoms, with their mean initial state and the mean screening of up to three of them. A shift's initial-state part is that of the core's Kohn–Sham level in the ground state, and its final-state part is the rest, which comes from how the hole is screened. Each binding energy is calculated as a difference from the same line in a gas. A shift uses no measured value. The valence edge of Ge is its bulk's, at the layer's middle in the clean stack, in each functional's own bands, and a crystal's includes spin–orbit coupling. Its distance from this cell's last filled level is our DFT code's, with r²SCAN's for PBEsol. A measurement from the Fermi level is higher by that level's height over the edge. An IAO charge is an atom's charge in our DFT code's intrinsic atomic orbitals, in HSE06, without the hole. Atoms keep their numbers in the clean stack. A depth counts from the plane that divides two layers, which an interface's own atoms can lie on either side of. Interface 1 is the (001) interface of Ge under Si. Interface 2 is the (001) interface of Si under Ge.", "mean_lines": [{"line": "Ge 2p", "layer": "Ge", "inner_atoms": 80, "of_which_a_hole_counts_in_the_mean": 1, "shift_eV": "the zero", "Ge 2p binding energy from the valence edge of Ge, less that of gaseous GeH₄ from the vacuum, eV": {"HSE06": -7.3, "r²SCAN": -7.19, "PBEsol": -6.96}, "standard_deviation_of_their_initial_state_shifts_in_PBEsol_eV": 0.0, "slope_of_the_layer's_initial_state_shifts_along_z_in_PBEsol_eV_per_nm": 0.0, "part of the line that is screening by the other layers, in the continuum model, eV": 0.0}], "atoms_with_a_hole": [{"atom": "Ge63", "place": "8.0 Å into the Ge from interface 1", "bonds_angstrom": {"Ge53": 2.417, "Ge58": 2.417, "Ge73": 2.418, "Ge78": 2.418}, "iao_charge": 0.0, "Ge 2p shift, eV": {"HSE06": 0.0, "r²SCAN": 0.0, "PBEsol": 0.0}, "parts_of_PBEsol's_shift_eV": {"initial_state": 0.0, "final_state": 0.0}}, {"atom": "Ge108", "place": "2.2 Å into the Ge from interface 1", "bonds_angstrom": {"Ge98": 2.416, "Ge91": 2.416, "Ge119": 2.419, "Ge115": 2.42}, "iao_charge": 0.0, "Ge 2p shift, eV": {"HSE06": 0.02, "r²SCAN": 0.02, "PBEsol": 0.02}, "parts_of_PBEsol's_shift_eV": {"initial_state": 0.01, "final_state": 0.01}}, {"atom": "Ge2", "place": "0.7 Å into the Ge from interface 2", "bonds_angstrom": {"Si232": 2.383, "Si238": 2.383, "Ge13": 2.42, "Ge17": 2.42}, "iao_charge": -0.04, "Ge 2p shift, eV": {"HSE06": 0.0, "r²SCAN": 0.01, "PBEsol": 0.0}, "parts_of_PBEsol's_shift_eV": {"initial_state": -0.03, "final_state": 0.03}}], "agreement_of_the_functionals_on_those_shifts": {"margin": 0.1, "all methods": {"on_each_atom's_sign": {"agree": 0, "disagree": 0, "too_close_to_tell": 3}, "on_each_pair's_order": {"agree": 0, "disagree": 0, "too_close_to_tell": 3}}, "r²SCAN against HSE06": {"on_each_atom's_sign": {"agree": 0, "disagree": 0, "too_close_to_tell": 3}, "on_each_pair's_order": {"agree": 0, "disagree": 0, "too_close_to_tell": 3}, "mean_difference": 0.00333, "mean_absolute_difference_as_percent_of_the_mean_size": null, "mean_absolute_difference_in_changes_between_atoms_as_percent_of_their_mean_size": null}, "PBEsol against HSE06": {"on_each_atom's_sign": {"agree": 0, "disagree": 0, "too_close_to_tell": 3}, "on_each_pair's_order": {"agree": 0, "disagree": 0, "too_close_to_tell": 3}, "mean_difference": 0.0, "mean_absolute_difference_as_percent_of_the_mean_size": null, "mean_absolute_difference_in_changes_between_atoms_as_percent_of_their_mean_size": null}}, "PBEsol's initial-state shifts of all the Ge atoms, with no hole": [{"layer": "Ge", "bonded_to": "four Ge", "atoms": 100, "mean_eV": 0.0, "range_eV": [0.0, 0.01]}, {"layer": "Ge", "bonded_to": "two Ge and two Si", "atoms": 20, "mean_eV": -0.03, "range_eV": [-0.03, -0.03]}], "median minutes for one hole on 32 CPUs, with each functional starting from the last one's orbitals": {"PBEsol": 13.3, "r²SCAN": 14.6, "HSE06": 101.7}, "run_times": ["single points of the ground state in VASP, in PBEsol, then r²SCAN, then HSE06 (240 atoms): 8,670 s on 32 vCPUs (AMD EPYC).", "single points with a core hole in VASP, in PBEsol, then r²SCAN, then HSE06, 3 runs (240 atoms): 6,164 to 8,576 s each on 32 vCPUs (AMD EPYC, Intel Xeon)."]}